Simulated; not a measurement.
{"formula": "CsRb(BF4)2", "space_group": "R-3m", "property": "effective masses", "method": {"name": "r²SCAN without spin–orbit coupling or phonons, as the bare bands' conductivity masses, averaged over each edge's carriers at 300 K", "program": "The DFT code and BoltzTraP2 26.3.1", "known_error": "We have no test on bands as narrow as its holes', whose masses depend strongly on the functional, and whose real carriers often hop as small polarons, while in our tests the electrons' masses of 12 semiconductors were 8% off HSE06's."}, "notes": ["A carrier's mass is the harmonic mean over directions.", "The distance to the next band is the least at one k-point, among the states within 0.1 eV of the edge.", "The remaining notes are on the crystal's structure and ground state.", "The gap of a halide in r²SCAN is typically 25 to 35% too narrow, by our tests."], "structure": {"cell": {"a": 5.502, "c": 22.935}, "sites": [["Cs", "3a", 0, 0, 0], ["Rb", "3b", 0, 0, 0.5], ["B", "6c", 0, 0, 0.2407], ["F", "6c", 0, 0, 0.1796], ["F", "18h", 0.1386, 0.8614, 0.2614]], "relaxed_in": "r²SCAN", "starting_structure": "a calculated one, made by putting other elements into a structure from the Materials Project or the Crystallography Open Database and relaxing it with the learned potential PET-OMat"}, "values": {"electron_mass_mₑ": 0.58, "electron_masses_by_direction_mₑ": {"in the ab plane": 0.59, "along c": 0.55}, "electron_density_of_states_mass_mₑ": 0.57, "effective_density_of_conduction_states_at_300_K_per_cm3": 1.1e+19, "conduction_bottom_at": "Γ", "distance_to_the_next_conduction_band_eV": 1.58, "hole_mass_mₑ": 26, "hole_masses_by_direction_mₑ": {"in the ab plane": 33, "along c": 18}, "hole_density_of_states_mass_mₑ": 31, "effective_density_of_valence_states_at_300_K_per_cm3": 4.2e+21, "valence_top_at": "Γ", "distance_to_the_next_valence_band_eV": 0.0}, "ground_state": {"method": "r²SCAN", "program": "dft", "energy_above_hull_meV_per_atom": 4, "magnetic_order": "none"}, "notes_on_the_results": {"notes": ["Two bands meet at the valence top, to within 5 meV."]}, "run_times": {"this_property": ["r²SCAN single point with band energies, 2 runs (12 atoms, 49 k-points): 11 s (bands at 40 k-points) and 13 s (bands at 67 k-points) on 4 vCPUs (AMD EPYC).", "r²SCAN single point with band energies, 3 runs (12 atoms, 49 k-points): from 7 s (bands at 122 k-points) to 29 s (bands at 320 k-points) on 16 vCPUs (Intel Xeon), summing to 51 s.", "BoltzTraP2, band interpolation and Boltzmann transport (12 atoms, 7 bands, 201 irreducible k-points): 6 s on 4 vCPUs (AMD EPYC).", "Together these used 16 vCPU-minutes."]}}